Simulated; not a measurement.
{"formula": "SrCaRu2Si2", "space_group": "P4mm", "property": "plasma frequency and Fermi velocity", "method": {"name": "r²SCAN", "program": "The DFT code and BoltzTraP2 26.3.1", "known_error": "In our tests on 28 metals, its plasma frequencies missed the measured ones by 13% in the median and were mostly too high, most of all in the magnets Fe and FeSn, at 1.7 and 2.6 times the measured."}, "notes": ["BoltzTraP2 interpolated the bands from 160 irreducible k-points. The sums over the Fermi surface are at 300 K, without spin–orbit coupling. The plasma frequency is Drude's, unscreened. All electrons are taken to have one mean free path λ, which isn't calculated. Correlations that make electrons heavier are left out."], "values": {"plasma_frequency_eV": 1.99, "rms_fermi_velocity_1e5_m_per_s": 3.21, "resistivity_times_mean_free_path_1e-16_ohm_m2": 42.2, "lowest_plasma_frequency_eV": 1.36, "highest_plasma_frequency_eV": 2.23, "resistivity_times_mean_free_path_along_best_axis_1e-16_ohm_m2": 34.1, "resistivity_times_mean_free_path_along_worst_axis_1e-16_ohm_m2": 79.4}, "structure": {"cell": {"a": 4.273, "c": 7.052}, "sites": [["Sr", "1a", 0, 0, 0], ["Ca", "1b", 0.5, 0.5, 0.3704], ["Ru", "2c", 0.5, 0, 0.6669], ["Si", "1a", 0, 0, 0.5143], ["Si", "1b", 0.5, 0.5, 0.8237]], "relaxed_in": "r²SCAN", "starting_structure": "a calculated one from the Open Quantum Materials Database"}, "ground_state": {"method": "r²SCAN", "program": "dft", "energy_above_hull_meV_per_atom": 8, "magnetic_order": "none"}, "notes_on_the_results": {"notes": ["The plasma frequency is 2.23 eV in the ab plane and 1.36 along c, with a root mean square of 1.99. On their own k-mesh, these sums have 0.31 states per eV and atom at the Fermi level.", "The resistivity times λ is 34.1 × 10⁻¹⁶ Ω m² in the ab plane and 79.4 along c, with a harmonic mean of 42.2."]}, "run_times": {"this_property": ["r²SCAN single point with band energies, 2 runs (6 atoms, 384 k-points): 17 s (bands at 160 k-points) and 19 s (bands at 72 k-points) on 4 vCPUs (AMD EPYC).", "r²SCAN single point with band energies (6 atoms, 384 k-points, bands at 320 k-points): 12 s on 16 vCPUs (AMD EPYC).", "BoltzTraP2, band interpolation and Boltzmann transport, 2 runs (6 atoms, 6 bands): 3 s (72 irreducible k-points) and 4 s (160 irreducible k-points) on 4 vCPUs (AMD EPYC).", "Together these used 6.1 vCPU-minutes."]}}